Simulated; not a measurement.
{"fragment": "P", "formula": "P", "face": "Ru(10-15)", "about": "Part of a survey of atoms and small clusters of C, B, Si and P, some with N or O, which a precursor or co-reactant might leave in the thermal atomic layer deposition of Ru on itself. The slab was cut from the crystal at rev-vdW-DF2's lattice (a = 2.711, c = 4.276 Å), and is 7.2 Å thick, with its lowest 50% of atoms held. It has narrow (0001) terraces, between steps of both close-packed sorts. In rev-vdW-DF2's tests of this slab with Cl, CO and an adatom, a finer k-mesh than the energies' moved an energy of adsorption by up to 0.01 eV (0.6%), a wider cell (where the site was the same) by 0.01 eV (0.6%), and more held layers by 0.13 eV (7.0%), where the percentages are of those energies' mean size.", "method": "Plane-wave PAW DFT. rev-vdW-DF2 made the structures and vibrations, from starts that learned potentials proposed, and r²SCAN+rVV10, optB88-vdW and RPBE are single points on those structures. optB88-vdW is close kin to rev-vdW-DF2, so their agreement shows little, and RPBE has no dispersion, so it binds large fragments too weakly. A star marks what is adsorbed. Each fragment is alone in its cell on a clean face, where a film that grows is crowded and rough. Energies are electronic, with no zero-point energy unless they say so. The slab is Ru80, with its lowest 40 atoms held, in a cell of 1.35 nm² by 20 Å, with a dipole correction. Its k-mesh is 2×2 shifted for structures and 3×3 for energies, which are extrapolated from a Gaussian smearing of 0.2 eV. Each energy had a search for lower electronic states. rev-vdW-DF2's also tested for a magnet, and the other methods have spin only where it found one. Free molecules and solids were relaxed in rev-vdW-DF2 too, in cells and meshes of their own, and each method has one cutoff for them and the slab. Atoms count as bonded within 1.22 times the sum of their covalent radii plus 0.1 Å, and hollows of different stacking aren't told apart. Wavenumbers are with the slab held still, so by the reduced mass the stretch of a bond to one of its atoms is too low, by up to about half where that atom is much the lighter.", "search": "The learned potential PET-MAD relaxed 32 starts, which were made by docking it at random sites. Another learned potential relaxed 48 more starts. DFT relaxed 2 of the proposed structures.", "known_errors": ["Against 9 binding energies of H, O and small molecules on Ru, Rh and Ir, derived from measurements, the mean absolute error was 0.33 eV (29% of the mean size) in rev-vdW-DF2, 0.49 (43%) in r²SCAN+rVV10, 0.33 (29%) in optB88-vdW and 0.29 (25%) in RPBE. In rev-vdW-DF2, all of them were too strong. RPBE's error is mostly that of NH₃ and two alkanes, which it binds too weakly or not at all. In rev-vdW-DF2, 7 differences between them of over 0.2 eV (0.61 on average) were 25% off, and 100% had the right sign. So rev-vdW-DF2 missed our pass mark (0.2 eV and 25%, with differences under 50% off and 85% right in sign). Trends between faces are barely tested. No measured case had a halogen, a precursor or a large ligand, or was on Mo or a compound.", "No measured case had B, Si, P, a bare cluster or a C–C scission, and the error in an energy of formation grows with each atom.", "A random 75 early fragments were searched again, about three times as hard and from another seed. In rev-vdW-DF2 that found a state over 0.1 eV lower (3% of a mean formation energy) in 6 of them, by at most 0.8 eV. The larger ones among them had had about 50 to 65 starts on PET-MAD, where later ones have 112."], "formation_energy_eV": {"reaction": "PH3(g) → P* + 1.5 H2(g)", "rev-vdW-DF2": -2.98, "r²SCAN+rVV10": -3.17, "optB88-vdW": -2.83, "RPBE": -2.5, "range": "0.67 eV, 23% of their mean size (0.34 eV without RPBE)", "signs": "agree"}, "in_rev-vdW-DF2": {"bonded": "P to 5 Ru", "bonds_to_the_slab_Å": {"P1–Ru(s)": [2.37, 2.37, 2.49, 2.49, 2.63]}, "bader_charge_e": -0.28, "work_function_eV": {"clean": 4.87, "with_it": 4.93}, "d_band_centre_of_the_bonded_atoms_when_clean_eV": -1.45, "largest_move_of_a_slab_atom_Å": 0.1, "wavenumbers_cm-1": "179 230 290", "poses_and_their_eV_above_it_on_the_structures_mesh": [["P to 5 Ru", 0.0], ["P to 5 Ru", 0.38]], "structure_Å": "P1 0.00 0.00 0.37; Ru(s) -0.05 -1.42 -1.53; Ru(s) -0.35 1.37 -1.53; Ru(s) -2.40 -0.26 -0.67; Ru(s) 2.17 -1.12 -0.11; Ru(s) 1.88 1.56 -0.11"}, "run_times": ["a search for a fragment's poses with the learned potential PET-MAD (81 atoms): 71 s on 16 vCPUs (Intel Xeon).", "relaxations with a learned potential, and not DFT (81 atoms): 3 s on one shared H100.", "rev-vdW-DF2 relaxation of a slab, 3 runs (80 to 81 atoms): 45 to 72 s each on 16 vCPUs (AMD EPYC, Intel Xeon).", "rev-vdW-DF2 single point on a slab, with a search for lower electronic states, 3 runs (80 to 81 atoms): 34 to 369 s each on 16 vCPUs (AMD EPYC).", "r²SCAN+rVV10 single point on a slab, with a search for lower electronic states, 2 runs (80 to 81 atoms): 133 to 172 s each on 16 vCPUs (AMD EPYC).", "optB88-vdW single point on a slab, with a search for lower electronic states, 2 runs (80 to 81 atoms): 45 to 69 s each on 16 vCPUs (AMD EPYC).", "RPBE single point on a slab, with a search for lower electronic states, 2 runs (80 to 81 atoms): 31 to 37 s each on 16 vCPUs (AMD EPYC).", "rev-vdW-DF2 force constants of an adsorbate by finite differences in the DFT code (81 atoms): 332 s on 16 vCPUs (Intel Xeon)."]}